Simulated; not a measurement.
{"stack_from_the_bottom_up": "Ru2Al3(110) | about 7.5 O atoms per nm² | Ru2Al3(110)", "subject": "The electrical resistance and the adhesion of a join that holds foreign atoms, such as an etch, a precursor or the air leaves, as at the floor of a via in a chip's wiring.", "series": ["Conductors on both sides of about 7.5 O atoms per nm² (what changes is the conductor)", "O between two crystals of Ru2Al3(110) (what changes is its amount)", "About 7.5 foreign atoms per nm² between two crystals of Ru2Al3(110) (what changes is their element)"], "method": {"structure": "Plane-wave PAW r²SCAN in our DFT code, at 0 K, with a smooth cutoff centred on 540 eV and no spin–orbit coupling. The slab has 110 atoms and 62 Å², with vacuum beyond it and a dipole correction. Its crystals share one plane lattice, at which each bulk was relaxed along the normal. Each lead's outer planes keep that bulk's spacing, and the upper ones move as one block. The rest was relaxed with 12 k-points in the plane and 0.2 eV of Gaussian smearing, without spin.", "search": "The learned potentials PET-MAD-XS and PET-MAD proposed forms, in 2,250 relaxations and short anneals. Those varied each crystal's translation and twin, the foreign atoms' places, those of a compound's unlike atoms, and the number of each lead's atoms at its face (by whole formula units), which come from or go to its bulk. The first, independent searches ended 0.00, 0.17, 0.29 and 0.41 J/m² over PET-MAD's lowest, and others went on from their forms, so a lower one may well exist. r²SCAN relaxed 13 forms, and the lowest that kept both leads' crystals whole is given. The faces, their orientation and the repeat were chosen, and the foreign atoms were kept at the join and from forming a gas's molecules, so their loss wasn't tried.", "resistance": "Landauer transmission at zero bias between two semi-infinite perfect crystals, from plane-wave PAW DFT in our DFT code, in r²SCAN, PBEsol and LDA, all on one structure. The junction's potential comes from a slab of 210 atoms, with about 15 Å or more of each crystal, k-points that span 38 Å or more, a Gaussian smearing of 0.1 eV and no search for lower electronic states. Each crystal's potential comes from a bulk run of its own. The plane waves fade out smoothly around 540 eV in r²SCAN, 510 eV in PBEsol and 540 eV in LDA. The conductance per area, G, is averaged over the electrons' energies at 300 K, with the atoms at rest, and is summed over 86 inequivalent k-points in r²SCAN, on a fixed mesh of 14×12. With G₁ and G₂ the perfect crystals' ballistic conductances, the specific resistance is 1/G − (1/G₁ + 1/G₂)/2, a formula that takes the arriving electrons' directions to be randomised. G is both spins' sum, as if they mixed freely in the crystals. 1 fΩ m² is 10⁻¹⁵ Ω m².", "adhesion": "The work of separation is the least that was found for a cut at the join, with the foreign atoms free to take any place on either face, so a fast crack may need more. The leads' atoms only relax after each such move, though that can rebuild a face. None comes from or goes to the bulk on parting, so the faces keep any vacancies of the join. The potentials relaxed 1,166 partings, and r²SCAN their best 6. Those came from two independent searches, whose works agreed within 0.01 J/m². They tried other places for the foreign atoms only in cuts that ran among them or within about a plane of the nearest, though then from any depth, and only relaxed the other cuts. Each half keeps the stack's plane lattice, and was shaken and relaxed by r²SCAN, with no other search for reconstructions. The energies are single points with 30 k-points and 0.15 eV of smearing, extrapolated to none, each with a search for lower electronic states, which tries other magnetic orders in r²SCAN only. PBEsol and RPBE use r²SCAN's structures, scaled evenly to their own mean volume of the two leads."}, "checks_and_errors": {"resistance": "This method missed its lab check. On sharp joins of 27 pairs of elemental metals, the main method differed from the resistances measured in cold, mostly sputtered multilayers by a factor of 1.8 on average, with 16 too high, and several off by over threefold. A magnet counted by a quarter of the sum of its two spins' resistances. Without the 4 pairs that mix most in those samples the mean factor was 1.6. Where two pairs' measurements differ by over 75%, it ordered them rightly 83% of the time. Through a layer of h-BN it was many orders of magnitude under the one measurement, whose transferred sheet may not have been in clean contact. We found no usable measurement for a conducting liner, a residue or a compound's join. As a second code, SIESTA with TBtrans repeated 88 of our smaller junctions in PBEsol, on the same structures and by the same formula. Of those, 53 had a liner or residue, and 81 were drawn at random. It gave no result on 2 more. It hadn't finished 2 more. Our DFT code's whole resistance differed from SIESTA's by a median 1.9%, and by at most 17%.", "adhesion": "Works of adhesion missed our lab check, on 12 similar pairs, nearly all with Cu. Clean cells at 0 K differed from the measurements, most of which were made hot, by 99% of their size on average (10 too high).", "our_tests_of_these_stacks": "In 12 stacks, longer leads with refined k-points moved the resistance by under 4%, but by 9% through graphene. In eight, denser k-points moved the work by under 1%. The structure is far less sure. Nearly tied forms have differed twofold in resistance. In ten such joins a repeat of 1.6 to 2 times the area, with nearly the same amount, changed the resistance by a median 11% and by up to 33%. It changed the work by a median 11% and by up to 43%, except that the weakest join's doubled. Those changes include any misses of the searches. In 12 drawn at random, a search of twice the effort from another seed ended over 0.01 J/m² lower twice and higher twice, by up to 0.09 J/m² (about 4% of a typical work). ", "limits": "A join with foreign atoms is in the lowest form that was found with the conductors' faces free to rearrange, and not as a process would leave it. Leads of one conductor are aligned or twinned, so their clean join has no ordinary grain boundary and little or no resistance, whereas two conductors' has its own. The repeat is too small for wide islands. Semilocal functionals can make an oxide or a halide conduct too well."}, "layers_in_r²SCAN": {"lower Ru2Al3": {"crystal": "Os2Al3 type", "surface_cells": 2, "principal_strains_in_the_plane_percent": [0.0, 0.0], "strain_along_the_normal_percent": 0.0}, "O": {"atoms": {"O": 5}, "atoms_per_nm2": 8.0, "range_of_their_heights_A": 2.15}, "upper Ru2Al3": {"crystal": "Os2Al3 type", "surface_cells": 2, "principal_strains_in_the_plane_percent": [0.0, 0.0], "strain_along_the_normal_percent": 0.0, "least_angle_between_its_closest_rows_and_those_of_the_crystal_below_deg": 0}, "the_conductor's_atoms_at_the_join_beyond_two_perfect_faces": 5}, "resistance": {"by_method": {"r²SCAN": {"specific_resistance_fOhm_m2": 6.73, "conductance_per_fOhm_m2": 0.1153, "perfect_crystal's_ballistic_conductance_per_fOhm_m2": 0.514, "percent_of_channels_reflected": 77.6, "specific_resistance_by_spin_fOhm_m2": {"up": 14.1, "down": 12.9}, "change_in_the_resistance_on_every_other_k_point_percent": -1.2}, "PBEsol": {"specific_resistance_fOhm_m2": 6.06, "conductance_per_fOhm_m2": 0.1253, "perfect_crystal's_ballistic_conductance_per_fOhm_m2": 0.52, "percent_of_channels_reflected": 75.9, "specific_resistance_by_spin_fOhm_m2": {"up": 12.1, "down": 12.1}, "change_in_the_resistance_on_every_other_k_point_percent": -1.8}, "LDA": {"specific_resistance_fOhm_m2": 5.97, "conductance_per_fOhm_m2": 0.1267, "perfect_crystal's_ballistic_conductance_per_fOhm_m2": 0.52, "percent_of_channels_reflected": 75.6, "specific_resistance_by_spin_fOhm_m2": {"up": 11.9, "down": 11.9}, "change_in_the_resistance_on_every_other_k_point_percent": -1.8}}, "range_across_methods_as_percent_of_their_mean": 12.1, "what_it_adds_to_a_via_of_10_by_10_nm_in_r²SCAN_ohm": 67.3, "spin": "r²SCAN's resistance is with spin, and with moments of up to 0.4 μB at or near the join. Without spin the same structure has 6.61 fΩ m² (2% less). PBEsol and LDA lost those moments, which may be an artefact of r²SCAN, so the value without spin is the one to compare across methods.", "r²SCAN_without_spin": {"specific_resistance_fOhm_m2": 6.61, "conductance_per_fOhm_m2": 0.1169, "perfect_crystal's_ballistic_conductance_per_fOhm_m2": 0.514, "percent_of_channels_reflected": 77.3, "change_in_the_resistance_on_every_other_k_point_percent": -2.4}}, "adhesion": {"the weakest cut": {"work_of_separation_J_m2": {"r²SCAN": 2.6, "PBEsol": 2.71, "RPBE": 2.0}, "O_atoms_on_each_half": {"lower": 4, "upper": 1}, "outer_layers_of_each_relaxed_half_ending_at_its_face": {"lower": "6 Al + 4 Ru / 6 Al + 2 O + 2 Ru (over 0.7 Å) / 2 O", "upper": "6 Ru + 4 Al / 5 Al + 2 Ru / 1 O"}, "work_functions_of_the_parted_faces_in_r²SCAN_eV": {"lower half": 4.89, "upper half": 4.68}}}, "other_low_forms": [{"r²SCAN_energy_over_the_given_form_J_m2": 0.017, "r²SCAN_specific_resistance_fOhm_m2": 6.86}, {"r²SCAN_energy_over_the_given_form_J_m2": 0.03, "r²SCAN_specific_resistance_fOhm_m2": 6.24, "spin": "Unlike the given form's, its transmission has no moments."}], "with_copper_for_comparison": {"Cu(111) | about 7.5 O atoms per nm² | Cu(111)": {"specific_resistance_fOhm_m2": {"r²SCAN": 1.27, "PBEsol": 1.19, "LAK": 1.32}, "work_of_separation_J_m2": {"r²SCAN": 1.55, "PBEsol": 1.49, "RPBE": 0.67}}}, "bonds_and_charges_in_r²SCAN": {"O": {"its_atoms": {"O": {"atoms": 5, "mean_bader_charge_e": -1.78, "mean_hirshfeld_moment_muB": 0.0}}, "their_neighbours": {"O-O": {"shortest_A": 2.52}, "O-Al": {"shortest_A": 1.8, "within_2.24_A": {"for_each_atom": 3.4, "mean_A": 1.89}}, "O-Ru": {"shortest_A": 2.3, "within_2.53_A": {"for_each_atom": 0.2, "mean_A": 2.3}}}, "the_leads'_atoms_within_its_range_of_heights": {"Ru": {"atoms": 2, "mean_bader_charge_e": -2.79, "mean_hirshfeld_moment_muB": 0.0}, "Al": {"atoms": 5, "mean_bader_charge_e": 2.03, "mean_hirshfeld_moment_muB": 0.0}}, "the_leads'_atoms_that_it_touches_beyond_that_range": {"Al": {"atoms": 6, "mean_bader_charge_e": 2.11, "mean_hirshfeld_moment_muB": 0.0}, "Ru": {"atoms": 1, "mean_bader_charge_e": -1.68, "mean_hirshfeld_moment_muB": 0.0}}}, "the leads' deeper relaxed planes": {"lower Ru2Al3": {"Ru": {"atoms": 8, "mean_bader_charge_e": -3.15, "mean_hirshfeld_moment_muB": 0.0}, "Al": {"atoms": 11, "mean_bader_charge_e": 1.92, "mean_hirshfeld_moment_muB": 0.0}}, "upper Ru2Al3": {"Al": {"atoms": 12, "mean_bader_charge_e": 1.98, "mean_hirshfeld_moment_muB": 0.0}, "Ru": {"atoms": 8, "mean_bader_charge_e": -2.81, "mean_hirshfeld_moment_muB": 0.0}}}, "net_bader_charge_e_per_nm2": {"O": -14.3}}, "notes": ["From the bottom up, the repeat's layers of atoms around the O are 6 Al + 4 Ru / 6 Al + 4 Ru / 6 Al + 4 O + 2 Ru (over 1.6 Å) / 5 Al + 2 Ru + 1 O / 6 Ru + 4 Al (over 0.7 Å), with 2.2, 2.5, 1.9 and 2.1 Å between their mean heights. The plane there that the fewest bonds between the leads' atoms cross has 48% as many as in the lower crystal, counting a bond as fading from 2.73 to 3.05 Å.", "In PBEsol and LDA: some or all of the moments that the run started with faded.", "The largest moment between the leads is 0.4 μB in r²SCAN, 0.0 μB in PBEsol and 0.0 μB in LDA.", "r²SCAN found moments of up to 0.4 μB in the stack, 0.2 μB in the lower half and 0.3 μB in the upper half, counting the slab's far faces. The other methods' single points lost them, so those moments may be an artefact of r²SCAN."], "structure": {"about": "The relaxed slab. Its first 20 atoms and its next 20 are perfect crystal, which the lower and the upper lead continue.", "cell_A": [[7.467, 0.0, 0.0], [2.5361, 8.3256, 0.0], [0.0, 0.0, 35.0]], "atoms_A": [["Ru", 3.348, 5.804, 8.676], ["Ru", 2.08, 1.641, 8.676], ["Ru", 7.923, 6.685, 8.676], ["Ru", 6.655, 2.522, 8.676], ["Al", 6.085, 4.97, 8.676], ["Al", 4.817, 0.807, 8.676], ["Al", 5.186, 7.519, 8.676], ["Al", 3.918, 3.356, 8.676], ["Al", 0.0, 0.0, 8.676], ["Al", 1.268, 4.163, 8.676], ["Ru", 3.982, 7.885, 6.5], ["Ru", 2.714, 3.722, 6.5], ["Ru", 6.021, 0.44, 6.5], ["Ru", 7.289, 4.603, 6.5], ["Al", 6.719, 7.051, 6.5], ["Al", 5.451, 2.888, 6.5], ["Al", 3.284, 1.274, 6.5], ["Al", 4.552, 5.437, 6.5], ["Al", 0.634, 2.081, 6.5], ["Al", 1.902, 6.244, 6.5], ["Al", 8.759, 7.778, 26.109], ["Al", 7.491, 3.615, 26.109], ["Al", 3.942, 6.971, 26.109], ["Al", 2.674, 2.808, 26.109], ["Al", 4.841, 4.422, 26.109], ["Al", 3.573, 0.259, 26.109], ["Ru", 6.679, 6.137, 26.109], ["Ru", 5.411, 1.974, 26.109], ["Ru", 2.104, 5.256, 26.109], ["Ru", 0.836, 1.093, 26.109], ["Al", 8.125, 5.696, 28.285], ["Al", 6.857, 1.533, 28.285], ["Al", 3.308, 4.889, 28.285], ["Al", 2.04, 0.726, 28.285], ["Al", 4.207, 2.341, 28.285], ["Al", 5.475, 6.503, 28.285], ["Ru", 6.045, 4.055, 28.285], ["Ru", 7.313, 8.218, 28.285], ["Ru", 1.47, 3.174, 28.285], ["Ru", 2.738, 7.337, 28.285], ["Ru", 3.994, 7.738, 15.273], ["Ru", 4.074, 2.389, 19.553], ["Ru", 5.973, 0.585, 15.336], ["Ru", 3.376, 0.448, 17.379], ["Al", 6.635, 7.059, 15.418], ["Al", 7.399, 4.376, 17.248], ["Al", 5.735, 3.012, 15.071], ["Al", 4.166, 5.088, 15.757], ["Al", 0.7, 1.916, 14.973], ["Al", 9.264, 6.395, 15.079], ["Ru", 2.091, 1.603, 12.97], ["Ru", 3.313, 5.814, 13.083], ["Ru", 6.732, 2.525, 12.966], ["Ru", 7.846, 6.715, 13.087], ["Al", 4.813, 0.852, 12.995], ["Al", 6.066, 4.964, 13.022], ["Al", 3.837, 3.4, 13.146], ["Al", 5.234, 7.471, 13.097], ["Al", 8.716, 4.199, 12.933], ["Al", 2.525, 8.307, 13.044], ["Ru", 2.726, 3.72, 10.849], ["Ru", 3.997, 7.875, 10.846], ["Ru", 7.278, 4.616, 10.837], ["Ru", 6.031, 0.437, 10.841], ["Al", 5.422, 2.902, 10.86], ["Al", 6.701, 7.059, 10.849], ["Al", 4.538, 5.441, 10.862], ["Al", 3.299, 1.269, 10.816], ["Al", 1.897, 6.239, 10.874], ["Al", 0.646, 2.094, 10.792], ["Al", 8.113, 5.708, 19.743], ["Al", 6.84, 1.519, 19.784], ["Al", 3.407, 1.442, 15.131], ["Al", 1.984, 0.773, 19.537], ["Al", 3.253, 4.917, 19.059], ["Al", 8.536, 7.519, 17.533], ["Ru", 5.958, 4.107, 19.53], ["Ru", 7.273, 8.224, 19.682], ["Ru", 1.207, 3.266, 19.59], ["Ru", 2.547, 7.362, 19.589], ["Al", 7.469, 3.635, 21.838], ["Al", 8.775, 7.76, 21.853], ["Al", 2.626, 2.831, 21.662], ["Al", 3.979, 6.949, 21.609], ["Al", 3.515, 0.297, 21.81], ["Al", 4.752, 4.43, 21.684], ["Ru", 5.417, 1.96, 21.787], ["Ru", 6.669, 6.157, 21.766], ["Ru", 0.853, 1.074, 21.805], ["Ru", 2.132, 5.256, 21.757], ["Al", 6.863, 1.535, 23.966], ["Al", 8.141, 5.689, 23.934], ["Al", 2.045, 0.727, 23.975], ["Al", 3.32, 4.884, 23.934], ["Al", 5.462, 6.508, 23.93], ["Al", 4.191, 2.346, 23.933], ["Ru", 7.316, 8.217, 23.951], ["Ru", 6.022, 4.062, 23.922], ["Ru", 2.778, 7.326, 23.932], ["Ru", 1.485, 3.169, 23.937], ["O", 3.208, 4.577, 17.2], ["O", 5.913, 4.446, 16.149], ["O", 8.063, 5.957, 16.532], ["O", 3.938, 3.328, 15.053], ["O", 0.984, 3.145, 16.328], ["Ru", 5.435, 6.502, 19.417], ["Al", 3.903, 7.241, 17.586], ["Al", 2.493, 2.909, 17.453], ["Ru", 0.429, 1.24, 17.499], ["Al", 5.431, 1.792, 17.582]]}, "run_times": ["r²SCAN relaxation of a bulk crystal, in our DFT code (5 atoms): 45 s on 16 vCPUs (Intel Xeon).", "r²SCAN relaxation of the bulk crystals on their common plane lattice, in our DFT code (5 atoms): 97 s on 16 vCPUs (Intel Xeon).", "search for the stack's forms with the learned potentials PET-MAD-XS and PET-MAD, 7 runs (110 atoms): 1,083 to 4,694 s each on 16 vCPUs (AMD EPYC, Intel Xeon).", "r²SCAN relaxation of the stack, in our DFT code, 13 runs (100 to 110 atoms): 136 to 796 s each on 16 vCPUs (AMD EPYC, Intel Xeon).", "r²SCAN single point of a strained bulk crystal, in our DFT code (5 atoms): 107 s on 16 vCPUs (AMD EPYC).", "r²SCAN single point, in our DFT code, 3 runs (110 atoms): 53 to 73 s each on one H100.", "search for the weakest cut with the learned potentials PET-MAD-XS and PET-MAD, 2 runs (110 atoms): 386 to 471 s each on 16 vCPUs (AMD EPYC).", "r²SCAN relaxation of one of the parted halves, in our DFT code, 12 runs (51 to 59 atoms): 43 to 326 s each on 16 vCPUs (AMD EPYC, Intel Xeon).", "r²SCAN single point, in our DFT code, 2 runs (52 to 58 atoms): 1,770 to 1,898 s each on 16 vCPUs (Intel Xeon).", "PBEsol relaxation of a bulk crystal, in our DFT code (5 atoms): 34 s on 16 vCPUs (AMD EPYC).", "PBEsol single point, in our DFT code, 2 runs (52 to 58 atoms): 185 to 411 s each on 16 vCPUs (Intel Xeon, Intel Xeon 6975P-C).", "RPBE relaxation of a bulk crystal, in our DFT code (5 atoms): 73 s on 16 vCPUs (Intel Xeon).", "RPBE single point, in our DFT code, 2 runs (52 to 58 atoms): 194 to 306 s each on 16 vCPUs (Intel Xeon).", "PBEsol single point, in our DFT code (110 atoms): 18 s on one H100.", "RPBE single point, in our DFT code (110 atoms): 29 s on one H100.", "r²SCAN transmission in our DFT code, 4 runs (210 atoms): 78 to 167 s each on one H100.", "PBEsol transmission in our DFT code (210 atoms): 131 s on one H100.", "LDA transmission in our DFT code (210 atoms): 141 s on one H100."]}